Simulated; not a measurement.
{"formula": "LiFeSi2O6", "space_group": "C2/c", "property": "effective masses", "method": {"name": "r²SCAN+U without spin–orbit coupling or phonons, as the bare bands' conductivity masses, averaged over each edge's carriers at 300 K", "program": "The DFT code and BoltzTraP2 26.3.1"}, "notes": ["A carrier's mass is the harmonic mean over directions.", "The distance to the next band is the least at one k-point, among the states within 0.1 eV of the edge.", "The moments are held in their order, which a real crystal may have lost at 300 K. Another order, even of nearly the same energy, can halve or double a heavy mass.", "Values are capped at 50 mₑ. A heavier mass is only rough, and the interpolation's noise can make it far too light.", "These masses can depend strongly on the U, and with the same U two codes differed by a quarter in one of our tests. Real carriers in such a crystal may hop as small polarons, which are left out.", "The remaining notes are on the crystal's structure and ground state.", "In our tests on oxides, the gap in r²SCAN with a U missed measured ones by 0.5 eV on average, and was about as often too wide as too narrow.", "r²SCAN+U can choose the wrong magnetic order, or give one to a crystal that really has none."], "caution": "Some of these results are doubtful; see the notes after them.", "structure": {"cell": {"a": 9.673, "b": 8.712, "c": 5.302, "beta": 110.26}, "sites": [["Li", "4e", 0, 0.2488, 0.25], ["Fe", "4e", 0, 0.6025, 0.25], ["Si", "8f", 0.2025, 0.0894, 0.7336], ["O", "8f", 0.1169, 0.4145, 0.1498], ["O", "8f", 0.1316, 0.2575, 0.666], ["O", "8f", 0.1441, -0.0044, 0.4506]], "relaxed_in": "r²SCAN+U (U = 2.5 eV on Fe)", "starting_structure": "a measured one from the Crystallography Open Database"}, "values": {"electron_mass_mₑ": 26, "electron_masses_by_direction_mₑ": {"along c": 9.1, "along b": "over 50", "normal to the bc plane": "over 50"}, "electron_density_of_states_mass_mₑ": 24, "effective_density_of_conduction_states_at_300_K_per_cm3": 2.9e+21, "distance_to_the_next_conduction_band_of_its_spin_eV": 0.0, "hole_mass_mₑ": 4.1, "hole_masses_by_direction_mₑ": {"along b": 2.3, "at 12° from c": 4.5, "at 12° from the normal to the bc plane": 12}, "hole_density_of_states_mass_mₑ": 6.2, "effective_density_of_valence_states_at_300_K_per_cm3": 3.9e+20, "distance_to_the_next_valence_band_of_its_spin_eV": 0.0}, "ground_state": {"method": "r²SCAN+U", "program": "dft", "energy_above_hull_meV_per_atom": 0, "magnetic_order": "antiferromagnetic"}, "notes_on_the_results": {"notes": ["Electrons: 9.12 mₑ along c, 330 along b and over 690 normal to the bc plane, with a harmonic mean of 26.3. Their density-of-states mass, with all bands and valleys, is 23.9 mₑ. At the edge's own wavevector, the next band of its spin lies 0.03 eV higher. Among the states within 0.1 eV of the edge, that vertical distance falls to zero.", "The magnetic cell is twice as large as the crystal's primitive cell. That folds the bands, so the next band can be the same one, brought from another wavevector."], "on_the_method": {"known_error": "We have no test on magnets or on bands as narrow as its electrons' and holes', whose masses depend strongly on the functional and the U, and whose real carriers often hop as small polarons."}}, "run_times": {"this_property": ["r²SCAN+U single point with band energies, 7 runs (40 atoms, 112 k-points, spin-polarised): from 35 s (bands at 32 k-points) to 2.0 min (bands at 320 k-points) on 16 vCPUs (AMD EPYC), summing to 9.2 min.", "BoltzTraP2, band interpolation and Boltzmann transport (40 atoms, 22 bands, 586 irreducible k-points): 28 s on 4 vCPUs (Intel Xeon).", "Together these used 2.5 vCPU-hours."]}}